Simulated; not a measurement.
{"formula": "K5PoO6", "space_group": "C2/m", "property": "relaxed structure and formation energy", "method": {"name": "r²SCAN", "program": "our DFT code", "known_error": "On oxides and halides in our tests, it missed measured formation enthalpies by 0.07 eV per atom and volumes by 1% on average."}, "notes": ["A learned potential took the relaxation's first steps, and DFT finished it. No distortion of lower symmetry was looked for, except any that an order of spins or orbitals brings, so the crystal may be unstable against one.", "The values with spin–orbit coupling rest on a further run, with no atom moved and the spins started along c. All the others leave it out. In our tests on six compounds, our DFT code and VASP differed by 0.01 eV per atom on average in the coupling's effect on the formation energy.", "The hull is built from a list of measured and predicted phases of these elements, in the same method. Most of those were relaxed by a learned potential and then loosely by DFT, which in a few left the potential's cell as it was.", "Without spin–orbit coupling, which lowers free atoms of Tl, Pb, Bi and Po, the cohesive energy is too high.", "The density takes Po's mass number as 209.", "The states at the Fermi level are averaged over about 0.1 eV.", "A label such as K1 counts that element's sites, in the structure's order.", "The formation energy is relative to bcc K, simple cubic Po and O₂ molecules.", "Our list of phases has no other structure of this formula, so none was compared.", "Nearly all the compounds of Po from which the hull is built are copies of like elements' compounds, so a missing competing phase is likelier than usual.", "Polonium has no stable isotope, so this crystal is radioactive.", "Without a U, r²SCAN can turn an insulating oxide or halide with moments into a metal.", "r²SCAN can give a metal moments that are too large, or that the real one lacks, and can choose the wrong order."], "caution": "Some of these results are doubtful; see the notes after them.", "values": {"formation_energy_eV_per_atom": -1.321, "energy_above_hull_meV_per_atom": 58, "cohesive_energy_eV_per_atom": 3.28, "band_gap_eV": 0.0, "states_at_fermi_level_per_eV_per_atom": 0.74, "unenhanced_sommerfeld_coefficient_mJ_per_K2_per_mol_of_atoms": 1.74, "density_g_per_cm3": 3.82, "volume_Å3_per_atom": 18.15, "magnetic_order": "ferromagnetic", "kind_of_order_is_decided_in_this_method": false, "net_moment_μB_per_formula_unit": 1.0, "formation_energy_with_spin_orbit_eV_per_atom": -1.262, "band_gap_with_spin_orbit_eV": 0.0, "states_at_fermi_level_with_spin_orbit_per_eV_per_atom": 0.74, "dimensions_of_bonding": 3, "is_polar": false, "nearest_neighbours_Å": {"Po–O": 2.06, "K–O": 2.64}, "neighbours": {"K1": "6 O (4 at 2.64 and 2 at 3.26 Å)", "K2": "6 O (4 at 2.69 and 2 at 3.10 Å)", "K3": "6 O (2 at 2.70, 2 at 2.72 and 2 at 2.76 Å)", "Po": "6 O (2 at 2.06 and 4 at 2.07 Å) [PoO₆ octahedron]", "O1": "1 Po at 2.06 Å and 5 K (2 at 2.69, 2 at 2.72 and 1 at 3.26 Å)", "O2": "1 Po at 2.07 Å and 5 K (4 at 2.64 to 2.76 and 1 at 3.10 Å)"}, "shortest_distances_of_other_pairs_Å": {"K–K": 3.65, "K–Po": 3.66}, "lowest_mixture_of_other_formulas": [{"formula": "K4PoO5", "space_group": "P-1", "share_of_atoms": 0.833, "formation_energy_eV_per_atom": -1.419, "structure_is_by_analogy": true}, {"formula": "K2O2", "space_group": "Cmce", "share_of_atoms": 0.167, "formation_energy_eV_per_atom": -1.18, "structure_is_from": "the Materials Project"}], "energy_above_that_mixture_meV_per_atom": 58}, "structure": {"cell": {"a": 6.556, "b": 11.172, "c": 6.371, "beta": 110.97}, "sites": [["K", "2a", 0, 0, 0], ["K", "4g", 0, 0.3263, 0], ["K", "4h", 0, 0.1662, 0.5], ["Po", "2d", 0, 0.5, 0.5], ["O", "4i", 0.312, 0, 0.6997], ["O", "8j", 0.1974, 0.3692, 0.7035]], "relaxed_in": "r²SCAN", "before_relaxation": {"source": "a guess, made by putting other elements into another crystal's structure, with its cell estimated from like compounds, by learned potentials and a fit to DFT's volumes", "space_group": "C2/m", "cell": {"a": 6.526, "b": 11.144, "c": 6.356, "beta": 110.85}, "sites": [["K", "2a", 0, 0, 0], ["K", "4g", 0, 0.3273, 0], ["K", "4h", 0, 0.1662, 0.5], ["Po", "2d", 0, 0.5, 0.5], ["O", "4i", 0.3108, 0, 0.6997], ["O", "8j", 0.199, 0.3686, 0.7044]]}}, "notes_on_the_results": {"notes": ["The relaxed crystal is itself among the listed phases, one built by analogy with a form of K₅TeO₆.", "The magnetic order is undecided, since the lowest states are too close to rank with confidence.", "Its Fermi level lies about 0.1 eV below a gap of about 1.7 eV, with 1 hole between them for every 12 atoms."]}, "run_times": {"relaxation_and_ground_state": ["The learned potential PET-MAD, first guess at the structure, which DFT may not use (12 atoms): 13 s on 4 vCPUs (Intel Xeon).", "Our DFT code, r²SCAN single point, 2 runs (12 atoms): 17 s (150 k-points, light settings) and 30 s (36 k-points, spin-polarised) on 4 vCPUs (Intel Xeon).", "Our DFT code, r²SCAN single point, 19 runs (spin-polarised): from 14 s to 7.2 min (both of those: 12 atoms, 150 k-points, light settings) on 16 vCPUs (Intel Xeon), summing to 39 min.", "Our DFT code, r²SCAN relaxation (12 atoms, 192 k-points, spin-polarised, 6 steps): 1.9 min on 16 vCPUs (Intel Xeon).", "Our DFT code, r²SCAN single point with band energies, 2 runs (12 atoms, 8×8×8 k-mesh, spin-polarised): 68 s (bands at 39 k-points) and 1.8 min (bands at 306 k-points) on 16 vCPUs (Intel Xeon).", "Our DFT code, r²SCAN single point with density of states (12 atoms, 100 k-points, 800-point k-mesh for the density of states, spin-polarised): 34 s on 16 vCPUs (Intel Xeon).", "Our DFT code, r²SCAN+SOC single point with density of states (12 atoms, 100 k-points, 800-point k-mesh for the density of states): 4.9 min on 16 vCPUs (Intel Xeon).", "Together these used 13 vCPU-hours."]}}